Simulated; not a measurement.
{"formula": "LaAl2Ge2", "space_group": "P-3m1", "property": "surface energy and work function", "of": {"face": "(1 0 -1 1)", "termination": "Al, with Ge at 0.80 Å beneath it as cut"}, "method": {"name": "r²SCAN on a slab", "program": "dft", "known_error": "In our r²SCAN tests, work functions were 0.2 eV too low on average and up to 0.7 (37 faces of 16 crystals), and five elements' mean surface energies within 21% of measurement; compounds' are untested."}, "notes": ["The surface stress is rough: in our test on one face of a metal, it went from 0.8 to 1.9 N/m with the mesh and the thickness.", "The cut breaks 11.7 La–Al (3.57 Å), 5.8 Al–Ge (2.56 Å) and 5.8 La–Ge (3.14 Å) bonds per nm², besides 2.9 Al–Al (3.13 Å) contacts, for the two new faces together.", "The slab is bare and stoichiometric. A learned potential (PET-OMat) chose its cut and starting positions, from which r²SCAN relaxed it. A reconstruction may have been missed, and no other thickness was tried."], "structure": {"cell": {"a": 4.285, "c": 7.07}, "sites": [["La", "1a", 0, 0, 0], ["Al", "2d", "1/3", "2/3", 0.3644], ["Ge", "2d", "1/3", "2/3", 0.7271]], "relaxed_in": "r²SCAN", "starting_structure": "a measured one from the Crystallography Open Database", "slab": {"atoms": 25, "thickness_A": 16.4, "surface_cell": {"a": 4.29, "b": 8.27, "gamma": 75.0}}}, "values": {"surface_energy_J_per_m2": 0.73, "work_function_eV": 3.33, "tensile_surface_stress_averaged_over_directions_N_per_m": 0.0, "outer_atoms_move_out_from_slab_middle_A": {"Al": -0.55}}, "ground_state": {"method": "r²SCAN", "program": "dft", "energy_above_hull_meV_per_atom": 0, "magnetic_order": "none"}, "run_times": {"this_property": ["The learned potential PET-OMat, first guess at the structure, which DFT may not use (5 atoms): 11 s on 4 vCPUs (AMD EPYC).", "The learned potential PET-OMat, screening and relaxations of candidate slabs, 3 runs (at most 112 atoms): from 27 s (1 face) to 2.2 min (12 faces) on 16 vCPUs (AMD EPYC), summing to 3.2 min.", "r²SCAN relaxation in a fixed cell, 4 runs (cell with vacuum): from 6 s (10 atoms, 81 k-points, 5 steps) to 67 s (40 atoms, 30 k-points, 6 steps) on 16 vCPUs, summing to 2.2 min.", "r²SCAN single point, 4 runs: from 22 s (20 atoms, 104 k-points, cell with vacuum) to 29 s (40 atoms, 56 k-points, cell with vacuum) on 16 vCPUs (AMD EPYC), summing to 1.7 min.", "r²SCAN single point, 4 runs: from 18 s (5 atoms, 1,690 k-points) to 77 s (5 atoms, 1,872 k-points) on 4 vCPUs (Intel Xeon), summing to 3.3 min.", "Together these used 2.1 vCPU-hours.", "These runs were for 4 cuts of its faces together."]}}